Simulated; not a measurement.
{"material": "amorphous Si₀.₈Sc₀.₂O₁.₆₃N₀.₁₈ on monolayer WS₂", "family": "amorphous insulators on monolayer channels", "design": {"channel": "WS2", "host": "Si", "guest": "Sc", "share": 0.2, "nitrogen": 0.1}, "what": "one cell of amorphous Si₀.₈Sc₀.₂O₁.₆₃N₀.₁₈", "formula": "Sc8N8O66Si33", "method": "Quenched from the melt with the learned potential PET-MAD, which also gave the vibrations, and relaxed with its cell in r²SCAN (our DFT code). The gap with vibrations is from one snapshot, so its difference from the gap at rest is noisy. A gap is at Γ. It passes over one filled level for every 20 anions, and up to as many empty ones that are spread over fewer than ten atoms. The optical permittivity is from r²SCAN in VASP.", "check_against_measurements": {"summary": "This method failed its check, against 20 barriers for holes by photoemission on MoS₂ and WS₂ of one or more layers. A change of insulator was 1.31 eV off (root mean square), where 0.5 was allowed and predicting no change gives 1.28. The values were 1.0 eV off, and the worst, one each of TiO₂ and ZnO, 2.5 eV. Three changes of channel on silica were 0.95 eV off, against 0.57. Six conduction edges by internal photoemission were from 0.4 eV too low to 1.4 eV too high. These figures are from before hydrogen was tethered to the anions in the melt. The channel's gap, which the barrier for electrons subtracts, is unchecked, as are the density, the permittivity and the bonds.", "properties": {}}, "caveats": ["By our own rule, a cell is partly crystallised if its cations' strongest Bragg peak is over half a perfect crystal's. Glassy ones have 0.15 to 0.4 of it, and some lie between.", "The hybrid's gaps of these glasses can miss those of real films by about 2 eV either way. Silica's is 9.9 eV against a measured 8.9 (Afanas'ev and Stesmans, 2000)."], "quench_ps": 14.1, "partly_crystallised": false, "density_g_cm3": 2.535, "optical_permittivity_zz": 2.576, "gap_ev": {"r2scan": 3.925, "hse06": 5.165, "dielectric_dependent_pbe0": 7.584, "dielectric_dependent_pbe0_with_vibrations": 7.041}, "cations": {"Sc": {"anions_around": 5.625, "median_bond_angstrom": 2.143}, "Si": {"anions_around": 4.0, "median_bond_angstrom": 1.63}}, "largest_force_left_ev_angstrom": 0.05, "structure_from_learned_potential": {"lattice_angstrom": [[11.725, 0.0, 0.0], [0.0, 11.725, 0.0], [0.0, 0.0, 11.725]], "sites_fractional": [["Sc", 0.366, 0.3559, 0.8305], ["O", 0.5024, 0.7751, 0.744], ["O", 0.8939, 0.7427, 0.555], ["O", 0.3249, 0.2027, 0.8121], ["O", 0.4208, 0.3068, 0.4515], ["O", 0.1005, 0.9174, 0.8755], ["Si", 0.0369, 0.5726, 0.1392], ["Sc", 0.6329, 0.4439, 0.1088], ["O", 0.39, 0.5215, 0.5195], ["Si", 0.9408, 0.1682, 0.2456], ["O", 0.4826, 0.3352, 0.975], ["O", 0.0605, 0.4219, 0.6452], ["Si", 0.3806, 0.0834, 0.8491], ["Si", 0.3472, 0.7288, 0.0083], ["O", 0.4516, 0.9602, 0.1513], ["O", 0.8115, 0.742, 0.1959], ["O", 0.8536, 0.8664, 0.0206], ["Si", 0.1374, 0.0046, 0.2176], ["O", 0.0776, 0.5909, 0.8108], ["O", 0.5685, 0.9239, 0.5917], ["Si", 0.6898, 0.7031, 0.2465], ["Sc", 0.9444, 0.6847, 0.7293], ["O", 0.9082, 0.5024, 0.1399], ["O", 0.0489, 0.658, 0.2498], ["Sc", 0.6477, 0.2199, 0.2671], ["Si", 0.1866, 0.5633, 0.9113], ["O", 0.1416, 0.5588, 0.0381], ["N", 0.0641, 0.104, 0.3033], ["O", 0.9084, 0.817, 0.8144], ["O", 0.8253, 0.2477, 0.9112], ["O", 0.6859, 0.7353, 0.6081], ["O", 0.7375, 0.4544, 0.9228], ["O", 0.2949, 0.0068, 0.9201], ["O", 0.8219, 0.1415, 0.5866], ["Si", 0.4066, 0.1629, 0.4435], ["Si", 0.3884, 0.3911, 0.5596], ["O", 0.2618, 0.3575, 0.6009], ["O", 0.6873, 0.3318, 0.4794], ["O", 0.9548, 0.9571, 0.505], ["Si", 0.8655, 0.4031, 0.2243], ["Si", 0.4992, 0.2065, 0.0266], ["O", 0.8136, 0.5957, 0.7757], ["Si", 0.3971, 0.0711, 0.2115], ["O", 0.6306, 0.1182, 0.7084], ["N", 0.4792, 0.7946, 0.9844], ["O", 0.6745, 0.8406, 0.8645], ["Si", 0.5591, 0.7879, 0.6185], ["Sc", 0.7947, 0.161, 0.0555], ["O", 0.0558, 0.8352, 0.6663], ["O", 0.3765, 0.6492, 0.1159], ["Sc", 0.798, 0.1356, 0.7741], ["Si", 0.5407, 0.8674, 0.1031], ["Si", 0.1616, 0.1855, 0.3856], ["Si", 0.561, 0.7599, 0.868], ["O", 0.755, 0.3256, 0.7311], ["Si", 0.8625, 0.7364, 0.0683], ["N", 0.9496, 0.0351, 0.7327], ["O", 0.652, 0.5819, 0.1921], ["Si", 0.0046, 0.909, 0.7786], ["Si", 0.4812, 0.6036, 0.454], ["Si", 0.9184, 0.0504, 0.5962], ["O", 0.0897, 0.4567, 0.2083], ["Si", 0.0124, 0.8272, 0.5298], ["O", 0.7913, 0.4571, 0.3289], ["O", 0.9834, 0.6807, 0.0524], ["O", 0.1337, 0.0124, 0.0781], ["O", 0.6174, 0.1821, 0.0958], ["O", 0.4278, 0.0145, 0.7388], ["O", 0.6484, 0.9399, 0.0581], ["N", 0.1021, 0.7676, 0.4492], ["N", 0.31, 0.4842, 0.2655], ["O", 0.4545, 0.6428, 0.3273], ["O", 0.2461, 0.8212, 0.0265], ["O", 0.0925, 0.2439, 0.4971], ["O", 0.4739, 0.3634, 0.6678], ["O", 0.9535, 0.4057, 0.8335], ["Si", 0.7178, 0.4624, 0.4441], ["O", 0.4924, 0.1117, 0.9268], ["O", 0.7688, 0.6643, 0.9943], ["Si", 0.5298, 0.0408, 0.6515], ["Si", 0.7341, 0.5915, 0.8852], ["O", 0.2738, 0.1243, 0.4555], ["O", 0.5552, 0.3604, 0.2295], ["O", 0.6, 0.6246, 0.8681], ["O", 0.9476, 0.1506, 0.1091], ["O", 0.5948, 0.5262, 0.4475], ["O", 0.3005, 0.6446, 0.9044], ["O", 0.7186, 0.7133, 0.3855], ["O", 0.2559, 0.7211, 0.2849], ["O", 0.9447, 0.3039, 0.2807], ["O", 0.5891, 0.7922, 0.2082], ["O", 0.4832, 0.7197, 0.5284], ["O", 0.3936, 0.1817, 0.1183], ["Si", 0.7718, 0.6862, 0.5109], ["Si", 0.1237, 0.7552, 0.3118], ["O", 0.7664, 0.3349, 0.1481], ["N", 0.4725, 0.1364, 0.3182], ["Si", 0.1904, 0.9387, 0.9775], ["N", 0.2224, 0.2846, 0.3038], ["Si", 0.1351, 0.3704, 0.5399], ["O", 0.1007, 0.8772, 0.246], ["Si", 0.7419, 0.9164, 0.9593], ["Si", 0.0752, 0.4473, 0.7802], ["Si", 0.3421, 0.6219, 0.2483], ["Sc", 0.6295, 0.278, 0.6262], ["N", 0.2053, 0.4314, 0.8466], ["O", 0.7738, 0.0422, 0.9157], ["O", 0.4881, 0.1314, 0.5534], ["O", 0.8015, 0.1362, 0.2645], ["Sc", 0.3867, 0.3292, 0.2591], ["O", 0.7919, 0.5489, 0.5261], ["O", 0.1378, 0.456, 0.4332], ["Si", 0.8209, 0.3689, 0.8467], ["Si", 0.1823, 0.4248, 0.3008], ["O", 0.2708, 0.0335, 0.248]]}, "structure_after_r2scan": {"lattice_angstrom": [[11.609, 0.112, -0.228], [0.112, 11.84, -0.227], [-0.228, -0.227, 11.707]], "sites_fractional": [["Sc", 0.3687, 0.3549, 0.8237], ["O", 0.4995, 0.7794, 0.7402], ["O", 0.8989, 0.7256, 0.5533], ["O", 0.322, 0.2054, 0.8098], ["O", 0.43, 0.3089, 0.4548], ["O", 0.0908, 0.935, 0.8711], ["Si", 0.0351, 0.5732, 0.1403], ["Sc", 0.6271, 0.4352, 0.1068], ["O", 0.3978, 0.5224, 0.5225], ["Si", 0.9474, 0.1722, 0.248], ["O", 0.4863, 0.3325, 0.981], ["O", 0.0625, 0.4251, 0.6465], ["Si", 0.3765, 0.0852, 0.8438], ["Si", 0.3459, 0.7311, 0.0072], ["O", 0.4529, 0.9605, 0.1485], ["O", 0.81, 0.7359, 0.1988], ["O", 0.8548, 0.86, 0.0275], ["Si", 0.1444, 0.0085, 0.216], ["O", 0.0736, 0.5863, 0.8197], ["O", 0.5722, 0.9229, 0.5959], ["Si", 0.6882, 0.6968, 0.2453], ["Sc", 0.9433, 0.6856, 0.7353], ["O", 0.9066, 0.5014, 0.1368], ["O", 0.0469, 0.6684, 0.2459], ["Sc", 0.6538, 0.2256, 0.2792], ["Si", 0.1866, 0.5584, 0.9195], ["O", 0.1453, 0.5557, 0.0468], ["N", 0.0724, 0.1081, 0.3051], ["O", 0.9024, 0.8237, 0.8129], ["O", 0.8225, 0.2481, 0.9181], ["O", 0.6911, 0.7347, 0.6102], ["O", 0.7375, 0.4538, 0.9147], ["O", 0.2926, 0.0107, 0.9122], ["O", 0.7813, 0.1297, 0.5718], ["Si", 0.416, 0.1675, 0.4414], ["Si", 0.4009, 0.395, 0.5645], ["O", 0.2737, 0.3688, 0.6095], ["O", 0.6929, 0.324, 0.4613], ["O", 0.9149, 0.9397, 0.5014], ["Si", 0.8702, 0.4056, 0.2219], ["Si", 0.4993, 0.2038, 0.029], ["O", 0.817, 0.5964, 0.7789], ["Si", 0.4028, 0.074, 0.2089], ["O", 0.6235, 0.1177, 0.7224], ["N", 0.4795, 0.7898, 0.9836], ["O", 0.6716, 0.8401, 0.8667], ["Si", 0.5618, 0.7886, 0.6195], ["Sc", 0.7935, 0.1643, 0.062], ["O", 0.0467, 0.84, 0.6644], ["O", 0.3702, 0.6591, 0.1192], ["Sc", 0.7868, 0.1306, 0.7888], ["Si", 0.5429, 0.8649, 0.1039], ["Si", 0.1701, 0.1934, 0.3862], ["Si", 0.5592, 0.7589, 0.8651], ["O", 0.7614, 0.3122, 0.7283], ["Si", 0.8577, 0.7313, 0.071], ["N", 0.9256, 0.0339, 0.7227], ["O", 0.6489, 0.5779, 0.1851], ["Si", 0.9928, 0.9151, 0.7735], ["Si", 0.4837, 0.6006, 0.4532], ["Si", 0.8775, 0.0374, 0.5885], ["O", 0.0859, 0.4646, 0.2188], ["Si", 0.9999, 0.8244, 0.5276], ["O", 0.7959, 0.4597, 0.3273], ["O", 0.9769, 0.6707, 0.0472], ["O", 0.1399, 0.0194, 0.077], ["O", 0.6177, 0.1794, 0.1028], ["O", 0.4191, 0.0185, 0.7287], ["O", 0.6504, 0.9354, 0.0643], ["N", 0.0984, 0.7904, 0.4445], ["N", 0.3106, 0.4874, 0.2633], ["O", 0.4589, 0.6392, 0.326], ["O", 0.2449, 0.8275, 0.0132], ["O", 0.103, 0.2552, 0.4959], ["O", 0.4891, 0.361, 0.6702], ["O", 0.9561, 0.3968, 0.8339], ["Si", 0.7203, 0.4565, 0.4389], ["O", 0.491, 0.1098, 0.9256], ["O", 0.7583, 0.6647, 0.9943], ["Si", 0.5279, 0.0406, 0.6532], ["Si", 0.7317, 0.5889, 0.8812], ["O", 0.2839, 0.132, 0.4555], ["O", 0.5574, 0.3608, 0.2329], ["O", 0.5973, 0.6239, 0.854], ["O", 0.95, 0.1489, 0.1117], ["O", 0.5955, 0.5184, 0.4443], ["O", 0.2981, 0.639, 0.9076], ["O", 0.7174, 0.7024, 0.386], ["O", 0.2562, 0.7219, 0.2953], ["O", 0.9522, 0.3083, 0.2796], ["O", 0.5885, 0.7905, 0.2099], ["O", 0.4869, 0.7192, 0.5254], ["O", 0.3931, 0.1812, 0.1164], ["Si", 0.7713, 0.6761, 0.5123], ["Si", 0.1234, 0.7656, 0.3099], ["O", 0.7687, 0.3352, 0.1452], ["N", 0.4806, 0.1416, 0.3167], ["Si", 0.19, 0.9471, 0.9708], ["N", 0.2268, 0.2916, 0.307], ["Si", 0.1443, 0.3794, 0.5441], ["O", 0.1098, 0.8821, 0.2371], ["Si", 0.7423, 0.9138, 0.9652], ["Si", 0.0744, 0.4438, 0.784], ["Si", 0.3409, 0.6247, 0.2484], ["Sc", 0.6448, 0.2593, 0.6104], ["N", 0.2065, 0.428, 0.8519], ["O", 0.7735, 0.0386, 0.9264], ["O", 0.5, 0.1297, 0.5502], ["O", 0.809, 0.143, 0.2683], ["Sc", 0.3888, 0.3324, 0.2575], ["O", 0.791, 0.5404, 0.5307], ["O", 0.1481, 0.4648, 0.441], ["Si", 0.8229, 0.3626, 0.8473], ["Si", 0.1859, 0.4311, 0.3067], ["O", 0.2788, 0.0387, 0.2493]]}, "run_times": ["r²SCAN and HSE06 on the channel in our DFT code, 2 runs (3 to 12 atoms): 22 to 28 s each on 16 vCPUs (AMD EPYC, Intel Xeon).", "melt, quench and vibrations of the glass with PET-MAD, 6 runs (115 atoms): 2,435 to 3,350 s each on 4 vCPUs (AMD EPYC).", "r²SCAN relaxation of the glass in our DFT code, 6 runs (115 atoms): 192 to 335 s each on 16 vCPUs (AMD EPYC, Intel Xeon).", "levels of the glass in our DFT code, once with HSE06 and twice with dielectric-dependent PBE0, 6 runs (115 atoms): 290 to 438 s each on 16 vCPUs (AMD EPYC, Intel Xeon).", "melt and quench of the film with PET-MAD, 16 runs (138 atoms): 1,640 to 3,839 s each on 4 vCPUs (AMD EPYC).", "relaxation of the sheet on the film with PET-MAD and D3, 16 runs (174 atoms): 450 to 1,031 s each on 4 vCPUs (AMD EPYC).", "r²SCAN+rVV10 relaxation of the stack in our DFT code, 16 runs (174 atoms): 57 to 226 s each on 16 vCPUs (AMD EPYC, Intel Xeon)."]}